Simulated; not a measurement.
{"material": "rutile TiO₂ with 1 Sc for Ti and 1 interstitial Li in 16 formula units, in the lowest arrangement found, stress-free", "wanted": "its permittivity, soft modes and gap, as a capacitor's dielectric", "series": ["rutile TiO₂ with 1 M for Ti and 1 interstitial Li in 16 formula units, in the lowest arrangement found, stress-free: M changes", "rutile TiO₂ with 1 Sc for Ti in 16 formula units, made neutral, in the lowest arrangement found, stress-free: what makes it neutral changes", "rutile TiO₂ with n times 1 Sc for Ti and 1 interstitial Li, in the lowest arrangement found, stress-free: the share changes"], "method": "Plane-wave PAW DFT in VASP 6.6.1 (a patched build, r10), at 0 K and without spin, in a neutral periodic cell, Ti₁₅ScLiO₃₂. It has a cutoff of 600 eV, mostly the GW potentials, a correction for Pulay stress, and 8 k-points, moved a quarter of a step off Γ. The learned potential PET-MAD relaxed all 5 distinct arrangements of the added and missing atoms. It then searched for distortions from 184 shaken starts, and PBEsol relaxed its lowest 6 minima and went on from the lowest. The arrangements had two searches, of which the second and longer favoured symmetric ones, and replaced the first only if PBEsol put it 3 meV per formula unit lower. Each functional relaxed the atoms and the lattice itself, and went on downhill wherever a vibration at Γ was unstable, alone or with a strain, whose stiffness was taken from the learned potential. So only distortions with this cell's period were tried. Force constants are by central differences: along all 144 directions in PBEsol, and along the soft and polar ones (17 in r²SCAN+rVV10 and 23 in the LDA) in the others, with PBEsol's between the rest. Optical permittivities and Born charges are by perturbation theory, which VASP doesn't have for meta-GGAs. So each permittivity that is labelled r²SCAN+rVV10 has that functional's structure and forces, but PBEsol's optical part and Born charges on that structure. For fields of 1 MV/cm, the atoms are relaxed at fixed strain under the field's forces on their zero-field Born charges, with the symmetry that the field leaves. Gaps are on a finer mesh through Γ. A hybrid's is for the r²SCAN+rVV10 structure, as PBEsol's gap there plus the hybrid's change from it on a coarse mesh. The dielectric-dependent hybrid is PBE0 with its share of exact exchange set to 1 over PBEsol's mean optical permittivity there.", "definitions": "Permittivities are relative and at fixed strain, for one domain with classical ions at 0 K, and have no part from moving walls, hopping defects or carriers. a, b and c are the conventional axes of the ideal rutile structure, as this cell deforms them. Where it shears them, values along a, b and c are along the three perpendicular directions that lie nearest to them. A mean is a third of the trace. A numerical range is for every force constant being 0.1 eV/Å² stiffer or softer, and a permittivity is given as over a value where a direction that carries a dipole is too flat to resolve. The permittivity between two fields is the change in electric displacement over the change in field, each applied to the relaxed cell. An axis's soft mode is the lowest transverse vibration that gives at least a tenth of the ions' permittivity along it, or else the one that gives most. Where several give about a tenth, a slight change in the forces can change which that is. A negative frequency is an imaginary one. A polar distortion is one that allows a polarisation which the ions on their ideal sites wouldn't, and may be only a dopant's off-centring. Shifts are from the nearest ideal sites, less the anions' mean shift. Their polarisation has no part from the electrons, and includes that of the atoms that move around a dopant or vacancy, which isn't ferroelectricity. Space groups hold within 0.012 Å, and coordinations are Hoppe's effective ones. A cell's framework is the bonds of the cations on Ti's sites, up to 1.3 times each one's mean length. The cell counts as its phase while it keeps most of the ideal framework's bonds, gains few others, and keeps roughly its shape, so it may be tilted, distorted, or rebuilt around a dopant.", "known_errors": ["Against measurements, where the first method is judged by marks that were set beforehand. In these checks alone, a cell with any polar distortion counts as having a 1/ε of 0, since none of the measured crystals is ferroelectric.", "1/ε of rutile, anatase, SnO₂ and GeO₂ at room temperature, in r²SCAN+rVV10, PBEsol and the LDA: 7 values are off by a mean 27%, 31% and 21%, or with signs −23%, −31% and −19% (mark 20%). That misses.", "1/ε of rutile, titanates and BaZrO₃ under 50 K, in r²SCAN+rVV10, PBEsol and the LDA: 6 values are off by a mean 32%, 49% and 31%, or with signs −27%, −49% and −2.7% (mark 20%). That misses.", "1/ε between undoped oxides or their axes, in r²SCAN+rVV10, PBEsol and the LDA: 20 changes are off by 23%, 24% and 26% of their mean size (mark 50%); the sign is right in 20, 20 and 20 of 20 (mark 80%). That passes. Scored again afterwards, with each polar cell's own permittivity: 20 changes are off by 24%, 26% and 26% of their mean size; the sign is right in 20, 19 and 20 of 20.", "1/ε with doping or alloying, in rutile, perovskites and MgO, where Al in rutile has only a sign, in r²SCAN+rVV10, PBEsol and the LDA: 7 changes are off by 132%, 122% and 136% of their mean size (mark 50%); the sign is right in 8, 5 and 7 of 10 (mark 80%). That misses. Scored again afterwards, with each polar cell's own permittivity: 7 changes are off by 62%, 72% and 63% of their mean size; the sign is right in 8, 6 and 7 of 10.", "SrTiO₃'s permittivity between ±1 MV/cm at room temperature, from a fit that is probably extrapolated, and which of two directions in rutile a field lowers more, in r²SCAN+rVV10, PBEsol and the LDA: 1 value is off by 39%, 54% and 17%, or with signs 39%, 54% and 17% (mark 30%); the sign is right in 1, 1 and 1 of 1 (mark 100%). That misses.", "Undoped oxides' soft modes at room temperature, in r²SCAN+rVV10, PBEsol and the LDA: 11 values are off by a mean 17%, 27% and 15%, or with signs −14%, −27% and −9% (mark 15%). That misses.", "Undoped oxides' lattice constants at room temperature, in r²SCAN+rVV10, PBEsol and the LDA: 12 values are off by a mean 0.2%, 0.3% and 1.2%, or with signs −0.2%, −0.3% and −1.2% (mark 0.5%). That passes.", "Undoped oxides' optical permittivity, which for the first method is PBEsol's on its structure, in r²SCAN+rVV10, PBEsol and the LDA: 7 values are off by a mean 15%, 16% and 15%, or with signs 15%, 16% and 15% (mark 10%). That misses.", "Undoped oxides' gaps, mostly optical ones, in HSE06, the dielectric-dependent hybrid, r²SCAN+rVV10, PBEsol and the LDA: 18 values are off by a mean 8%, 6%, 29%, 42% and 40%, or with signs −2.6%, 3.0%, −29%, −42% and −40% (mark 10%); 11 changes are off by 38%, 20%, 38%, 48% and 43% of their mean size (mark 50%); the sign is right in 10, 11, 10, 9 and 10 of 11 (mark 80%). That passes.", "Undoped rutile TiO₂ is much too soft here. Its permittivity in r²SCAN+rVV10 is about 270 along a and 440 along c, against a measured 90 and 167 at room temperature, and 115 and 251 at 4 K (Samara and Peercy). So it probably turns polar too readily with strain or dopants. In PBEsol even the stress-free crystal distorts, by its vibration at (½, ½, ¼), which the real one doesn't.", "A ferroelectric cell's permittivity is that of one frozen domain. So a dopant or strain that makes it more polar can lower it here, and yet raise it at room temperature, by bringing the Curie point nearer. No such permittivity has a check against measurements.", "A finer k-mesh moved a soft mode's force constant by up to 0.1 eV/Å² in rutile, anatase and SrTiO₃, which is about 3% of a permittivity of 100, and 30% of one of 1,000. Equivalent axes can differ by as much. Four cases were repeated whole on finer meshes, which moved their gaps by under 1%.", "In the first 63 repeats in Quantum ESPRESSO, with other potentials, PBEsol's 1/ε differed by a median 3%. Soft crystals differed more: KTaO₃'s permittivity was about 330 here and 2,500 there, and BaO's 109 and 75.", "A doped cell is one arrangement, and not an average over them. So the arrangement, and the cell's shape, can decide the sign of a change, and of a trend with the share.", "The learned potential slightly favours polar forms. Of the first 135 cells that were searched again from another seed, two ended lower, by 1 and 4 meV per formula unit. "], "doubts": ["Some of these results are doubtful; see the notes after them."], "static_permittivity_along_a_b_c": {"r²SCAN+rVV10": [138, 145, 204], "PBEsol": [175, 178, 285], "LDA": [115, 132, 192]}, "mean_static_permittivity": {"r²SCAN+rVV10": 162, "PBEsol": 213, "LDA": 146}, "principal_static_permittivities": {"r²SCAN+rVV10": [127, 156, 205], "PBEsol": [147, 204, 287], "LDA": [111, 135, 193]}, "optical_permittivity_along_a_b_c": {"PBEsol on the r²SCAN+rVV10 structure": [6.83, 6.88, 8.17], "PBEsol": [6.76, 6.79, 8.13], "LDA": [6.95, 7.0, 8.27]}, "along c (the most polarisable axis in PBEsol)": {"static_permittivity's_numerical_range": {"r²SCAN+rVV10": [192, 218], "PBEsol": [260, 323], "LDA": [183, 202]}, "permittivity_between_fields_of_±1_MV_per_cm": {"r²SCAN+rVV10": 190, "PBEsol": 243, "LDA": 181}, "polarisation_gained_in_each_field_uC_per_cm2": {"r²SCAN+rVV10": [17.73, 15.72], "PBEsol": [23.95, 18.99], "LDA": [16.71, 15.1]}, "energy_stored_in_each_field_J_per_cm3": {"r²SCAN+rVV10": [8.77, 7.47], "PBEsol": [11.75, 8.65], "LDA": [8.25, 7.23]}}, "soft_mode_along_a_b_c_per_cm": {"r²SCAN+rVV10": [66, 85, 67], "PBEsol": [57, 57, 60], "LDA": [126, 126, 146]}, "its_share_of_the_ions'_permittivity": {"r²SCAN+rVV10": [0.18, 0.1, 0.11], "PBEsol": [0.27, 0.16, 0.2], "LDA": [0.1, 0.16, 0.31]}, "the_cell's_lowest_and_highest_optical_vibration_per_cm": {"PBEsol": [57, 799]}, "gap_eV": {"r²SCAN+rVV10": 2.32, "PBEsol": 1.98, "LDA": 1.93, "HSE06": 3.49, "dielectric-dependent hybrid": 3.18}, "dielectric-dependent_hybrid's_share_of_exact_exchange": 0.137, "space_group": {"r²SCAN+rVV10": "P1, whose arrangement is itself polar", "PBEsol": "P1, whose arrangement is itself polar", "LDA": "P1, whose arrangement is itself polar"}, "a_b_c_A": {"r²SCAN+rVV10": [4.59, 4.654, 2.96], "PBEsol": [4.601, 4.662, 2.949], "LDA": [4.55, 4.616, 2.929]}, "angles_deg": {"r²SCAN+rVV10": [90.0, 90.0, 90.2], "PBEsol": [90.0, 90.0, 90.2], "LDA": [90.0, 90.1, 90.2]}, "volume_per_formula_unit_A3": {"r²SCAN+rVV10": 31.61, "PBEsol": 31.63, "LDA": 30.76}, "mean_polar_shift_of_Ti_along_a_b_c_A": {"r²SCAN+rVV10": [0.007, 0.014, -0.014], "PBEsol": [0.006, 0.019, -0.019], "LDA": [0.006, 0.01, -0.01]}, "polarisation_of_the_ions'_shifts_by_formal_charges_uC_per_cm2": {"r²SCAN+rVV10": 3.0, "PBEsol": 4.3, "LDA": 2.1}, "what_explains_them_in_r²SCAN+rVV10": {"by_element": {"Ti": {"mean_bond_A": 1.951, "shortest_bond_A": 1.838, "coordination": 5.8, "largest_shift_A": 0.25, "mean_PBEsol_born_charge_along_a_b_c_e": [5.88, 6.01, 7.32]}, "Sc": {"mean_bond_A": 2.075, "shortest_bond_A": 2.056, "coordination": 6.0, "largest_shift_A": 0.1, "mean_PBEsol_born_charge_along_a_b_c_e": [4.5, 4.5, 5.09]}, "O": {"largest_shift_A": 0.24, "mean_PBEsol_born_charge_along_a_b_c_e": [-2.93, -2.99, -3.62]}, "Li": {"mean_bond_A": 1.936, "shortest_bond_A": 1.817, "coordination": 5.0, "largest_shift_A": 0.07, "mean_PBEsol_born_charge_along_a_b_c_e": [1.09, 1.08, 1.04]}}, "framework's_bonds": {"ideal": 96, "lost": 0, "new": 0}, "valence_edge": {"over_the_mean_potential_at_the_oxygen_cores_eV": 122.67, "elements'_shares": {"O": 0.97}}, "conduction_edge": {"over_the_mean_potential_at_the_oxygen_cores_eV": 124.98, "elements'_shares": {"Ti": 0.94, "O": 0.05}}}, "changes": {"from": "rutile TiO₂, stress-free", "1000 over the mean static permittivity": {"r²SCAN+rVV10": 3.1, "PBEsol": 2.6, "LDA": 2.7, "methods_agree_on_the_sign": "yes"}, "the permittivity between fields of ±1 MV/cm along the most polarisable axis": {"r²SCAN+rVV10": -114.0, "PBEsol": -172.0, "LDA": -91.0, "methods_agree_on_the_sign": "yes"}, "the gap, in eV": {"r²SCAN+rVV10": 0.11, "PBEsol": 0.11, "LDA": 0.09, "HSE06": 0.09, "dielectric-dependent hybrid": 0.18, "methods_agree_on_the_sign": "yes"}}, "r²SCAN+rVV10_structure": {"cell_A": [[4.581, 4.647, 5.916], [4.586, 4.649, -5.922], [-4.594, 4.662, -5.918]], "fractional_positions": {"Ti": "0.1301 0.3867 0.0032; 0.0116 0.0054 0.0051; 0.3725 0.1248 0.9986; 0.1131 0.8762 0.4976; 0.0017 0.4972 0.5108; 0.3721 0.6297 0.5026; 0.2611 0.2479 0.5092; 0.4983 0.9975 0.4971; 0.8729 0.1493 0.4727; 0.2614 0.7573 0.0067; 0.6401 0.8775 0.0029; 0.4871 0.5095 0.9874; 0.8745 0.5976 0.0271; 0.7474 0.2485 0.9940; 0.7353 0.7441 0.4938", "Sc": "0.6189 0.3651 0.5002", "O": "0.0982 0.0997 0.4914; 0.2196 0.2717 0.6988; 0.4741 0.0278 0.6947; 0.0273 0.4712 0.3063; 0.0815 0.6105 0.9834; 0.2857 0.2322 0.3040; 0.1569 0.1514 0.0094; 0.3436 0.3521 0.9898; 0.5946 0.1013 0.9946; 0.0402 0.9793 0.8109; 0.2775 0.7280 0.8019; 0.1538 0.6485 0.5074; 0.3410 0.8534 0.4929; 0.5318 0.4762 0.8037; 0.2222 0.7749 0.1972; 0.3887 0.4062 0.5068; 0.5873 0.6084 0.4894; 0.7862 0.2175 0.8166; 0.4611 0.5262 0.1828; 0.6746 0.1223 0.5167; 0.8524 0.3505 0.4923; 0.7196 0.2809 0.1897; 0.9676 0.0204 0.1984; 0.7108 0.7671 0.6914; 0.9675 0.5241 0.6950; 0.5266 0.9760 0.2999; 0.4094 0.8994 0.0059; 0.7820 0.7261 0.3031; 0.6504 0.6528 0.0051; 0.8460 0.8460 0.9867; 0.9110 0.3921 0.0104; 0.9070 0.8978 0.5155", "Li": "0.8803 0.8690 0.7486"}}, "notes_on_the_results": {"doubts": ["In PBEsol the cell is polar, so its permittivity may be a frozen ferroelectric's, and far from that at room temperature."]}, "run_times": ["a search with the learned potential PET-MAD, 2 runs (49 atoms): 339 to 440 s each on 16 vCPUs (AMD EPYC).", "a search with the learned potential PET-MAD, 2 runs (49 atoms): 234 to 576 s each on 32 vCPUs (AMD EPYC).", "PBEsol relaxation in VASP, 15 runs (49 atoms): 233 to 1,282 s each on 32 vCPUs (AMD EPYC, Intel Xeon).", "PBEsol forces on displaced atoms in VASP, 28 runs (49 atoms): 1,558 to 3,001 s each on 32 vCPUs (AMD EPYC, Intel Xeon).", "r²SCAN+rVV10 relaxation in VASP, 3 runs (49 atoms): 1,218 to 1,738 s each on 32 vCPUs (AMD EPYC, Intel Xeon).", "PBEsol permittivity and Born charges by perturbation theory in VASP, 3 runs (49 atoms): 1,434 to 3,396 s each on 32 vCPUs (AMD EPYC).", "r²SCAN+rVV10 forces on displaced atoms in VASP, 14 runs (49 atoms): 970 to 2,719 s each on 32 vCPUs (AMD EPYC, Intel Xeon).", "r²SCAN+rVV10 relaxation under constant forces in VASP, 4 runs (49 atoms): 2,129 to 3,179 s each on 32 vCPUs (AMD EPYC, Intel Xeon).", "r²SCAN+rVV10 levels on a fine mesh in VASP (49 atoms): 1,316 s on 32 vCPUs (AMD EPYC).", "PBEsol relaxation under constant forces in VASP, 2 runs (49 atoms): 970 to 1,295 s each on 32 vCPUs (AMD EPYC).", "PBEsol levels on a fine mesh in VASP, 3 runs (49 atoms): 755 to 1,140 s each on 32 vCPUs (AMD EPYC).", "LDA relaxation in VASP, 2 runs (49 atoms): 308 to 874 s each on 32 vCPUs (AMD EPYC).", "LDA forces on displaced atoms in VASP, 8 runs (49 atoms): 306 to 2,357 s each on 32 vCPUs (AMD EPYC, Intel Xeon).", "LDA permittivity and Born charges by perturbation theory in VASP (49 atoms): 9,148 s on 32 vCPUs (Intel Xeon).", "LDA relaxation under constant forces in VASP, 2 runs (49 atoms): 929 to 1,011 s each on 32 vCPUs (AMD EPYC).", "LDA levels on a fine mesh in VASP (49 atoms): 631 s on 32 vCPUs (AMD EPYC).", "HSE06 single point in VASP, 2 runs (49 atoms): 1,343 to 2,269 s each on 32 vCPUs (AMD EPYC, Intel Xeon).", "dielectric-dependent hybrid single point in VASP (49 atoms): 1,600 s on 32 vCPUs (AMD EPYC)."]}